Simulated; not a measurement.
{"material": "amorphous In₆₃Ge₂₄Zn₁₃ oxide", "family": "amorphous oxide semiconductors", "design": {"base": "In", "second": "Zn", "second_percent": 13, "third": "Ge", "third_percent": 24, "fourth": null, "fourth_percent": 0}, "nominal_atomic_percent": {"Ge": 9.39, "In": 24.66, "O": 60.86, "Zn": 5.09}, "method": "One cell of this glass, which learned potentials quenched from the melt and DFT then relaxed. One cell's values scatter about the glass's. Springs kept the hot anions from pairing. So fast a quench leaves more disorder than a real glass has, and the composition may really crystallise or unmix. VASP then calculated the cells in r²SCAN+rVV10 at one k-point, without spin. A cell counts as relaxed if no force is over 0.15 eV/Å. A learned potential proposes how the ions follow a strain or a field, and directions in which it slides are pinned. That can leave one cell's modulus a fifth too high. The moduli are Voigt's averages, an upper bound. Neighbours are counted within 1.32 times the cation's usual distance to its three nearest anions, and their means are over the cations. The mean bond length averages each kind of bond's median. The formation energy is from the elements' crystals and molecules, whose runs had their own cutoff and k-meshes, with no correction. The electrons' responses are plain r²SCAN's. ε∞ is from our DFT code, by perturbation theory on a 3×3×3 mesh, with the cells as VASP had relaxed them. The ions' part of κ is VASP's, with Born charges from a finite field at one k-point. The spectrum is VASP's, of independent electrons on a 3×3×3 mesh, with the empty bands raised by HSE06's shift. Tauc's line is fitted where α is 30,000 to 200,000 per cm, and no gap is given where it ends well below the cells' lowest transitions. The index is at 633 nm, from our DFT code's ε∞, with that spectrum's dispersion.", "check_against_measurements": {"summary": "Against measurements on dense films and bulk glasses of oxides and oxynitrides, this method's mean error, and its root-mean-square error in a change, were: density 1% low and 5% (45 cases); Young's modulus 18% low and 21% (29 cases); index 1% high and 3% (34 cases); dielectric constant κ 3% low and 37% (76 cases); Tauc gap 13% low and 23% (31 cases, and 1 with no value). Over amorphous materials of all sorts, they were 1% high and 2% for 50 bond lengths, and 1% high and 13% for 53 coordination numbers. No formation energy or thermal conductivity was compared. Those cases had ε∞ from VASP's finite field at one k-point, so the index and κ with our DFT code's ε∞ haven't been compared with measurements.", "properties": {"density": {"bar": "met", "least_change_taken_as_resolved": "12%"}, "Young's modulus": {"bar": "missed, with an error in a change of 21% (23% among films), against a bar of 11% and 64% for predicting no change", "least_change_taken_as_resolved": "26%"}, "refractive index": {"bar": "missed, with an error in a change of 4.1% among films, against a bar of 3.5% and 19% for predicting no change", "least_change_taken_as_resolved": "7%"}, "dielectric constant κ": {"bar": "missed, with an error in a change of 37% (45% among films), against a bar of 15% and 90% for predicting no change", "least_change_taken_as_resolved": "57%"}, "mean bond length": {"bar": "missed, with an error in a change of 2.7% among films, against a bar of 2% and 22% for predicting no change", "least_change_taken_as_resolved": "4%"}, "mean coordination number": {"bar": "missed, with an error in a change of 13% (15% among films), against a bar of 10% and 69% for predicting no change", "least_change_taken_as_resolved": "17%"}}}, "atoms_in_the_cell": {"Ge": 9, "In": 24, "O": 59, "Zn": 5}, "density_g_per_cm3": 6.349, "youngs_modulus_gpa": 118.42, "mean_coordination": 5.289, "mean_bond_length_angstrom": 2.079, "formation_energy_ev_per_atom": -1.771, "static_dielectric_constant": 15.72, "refractive_index": 2.106, "bulk_modulus_gpa": 112.843, "shear_modulus_gpa": 44.684, "electronic_dielectric_constant": 4.209, "hse06_gap_between_levels_at_gamma_ev": 2.296, "failures": [], "structure_from_the_learned_potential": {"cubic_cell_side_angstrom": 10.721, "positions_angstrom": {"Ge": [[9.357, 5.226, 3.89], [8.638, 7.373, 9.483], [5.222, 0.943, 7.975], [6.613, 2.089, 2.089], [9.834, 1.376, 1.341], [6.294, 4.904, 8.736], [1.537, 0.932, 3.876], [2.642, 6.374, 2.997], [6.533, 8.624, 3.497]], "In": [[10.222, 5.269, 8.021], [7.02, 9.746, 0.291], [3.225, 9.525, 9.358], [8.264, 10.107, 7.115], [3.566, 8.934, 4.411], [10.262, 2.145, 6.775], [0.44, 8.06, 5.563], [2.686, 6.307, 8.121], [4.528, 7.595, 0.7], [1.355, 4.995, 5.29], [3.814, 1.387, 0.671], [3.546, 3.236, 7.877], [6.467, 5.269, 2.888], [4.026, 2.758, 3.803], [8.244, 1.925, 9.291], [0.912, 2.798, 9.734], [10.523, 10.047, 9.738], [1.291, 3.787, 2.015], [4.897, 5.822, 5.756], [6.816, 2.95, 5.456], [9.082, 0.196, 4.172], [0.78, 6.815, 10.652], [5.963, 8.167, 8.143], [2.18, 0.289, 6.754]], "O": [[0.985, 6.522, 6.886], [5.336, 4.261, 4.465], [2.698, 4.569, 3.573], [3.075, 7.932, 2.187], [0.025, 4.194, 3.662], [2.05, 10.037, 3.475], [6.081, 0.862, 0.873], [3.063, 10.251, 0.569], [1.229, 6.793, 4.022], [1.288, 5.072, 9.233], [2.799, 7.487, 9.91], [2.553, 3.156, 0.248], [6.867, 0.626, 8.368], [9.63, 0.582, 8.162], [9.558, 6.58, 4.991], [7.206, 3.728, 1.631], [1.783, 5.739, 1.456], [0.433, 0.92, 5.305], [0.5, 0.973, 0.152], [4.851, 5.737, 1.545], [3.112, 4.759, 6.553], [4.401, 7.147, 7.291], [2.93, 1.418, 5.048], [7.837, 8.98, 8.923], [0.181, 8.532, 1.109], [10.476, 4.112, 6.285], [1.507, 10.143, 8.52], [9.835, 3.173, 8.711], [6.395, 4.777, 6.971], [4.529, 4.643, 9.18], [3.859, 6.859, 4.302], [10.17, 3.148, 0.965], [5.432, 9.69, 4.29], [6.641, 6.967, 4.192], [6.042, 1.828, 3.764], [6.607, 6.501, 9.42], [2.219, 9.079, 5.976], [8.342, 1.459, 2.473], [5.215, 8.986, 9.938], [8.755, 0.479, 0.084], [4.257, 10.269, 7.544], [1.712, 2.203, 7.785], [4.777, 2.864, 1.76], [6.919, 8.679, 6.383], [7.929, 4.353, 4.357], [9.591, 9.399, 5.639], [9.502, 5.827, 10.193], [10.364, 8.047, 9.226], [2.247, 2.014, 2.656], [8.201, 9.204, 3.196], [8.645, 6.589, 7.787], [8.33, 1.429, 5.815], [10.652, 0.659, 2.793], [5.988, 8.586, 1.818], [8.807, 5.942, 2.342], [4.255, 1.682, 9.258], [8.202, 8.005, 0.412], [7.213, 3.691, 9.584], [5.157, 2.237, 6.775]], "Zn": [[8.691, 4.581, 0.704], [1.752, 9.385, 1.709], [9.258, 7.897, 2.014], [4.183, 4.323, 0.44], [8.054, 7.208, 5.942]]}}, "structure_relaxed_by_dft": {"cubic_cell_side_angstrom": 10.697, "positions_angstrom": {"Ge": [[9.347, 5.201, 3.883], [8.602, 7.351, 9.457], [5.206, 0.935, 7.942], [6.592, 2.085, 2.086], [9.816, 1.371, 1.336], [6.279, 4.904, 8.731], [1.53, 0.918, 3.863], [2.664, 6.352, 2.974], [6.517, 8.61, 3.508]], "In": [[10.196, 5.269, 7.988], [7.006, 9.723, 0.308], [3.221, 9.511, 9.342], [8.257, 10.093, 7.091], [3.556, 8.914, 4.424], [10.234, 2.152, 6.766], [0.44, 8.037, 5.526], [2.684, 6.297, 8.095], [4.517, 7.579, 0.692], [1.366, 4.984, 5.272], [3.798, 1.386, 0.674], [3.531, 3.236, 7.869], [6.457, 5.265, 2.883], [4.021, 2.747, 3.809], [8.223, 1.917, 9.277], [0.899, 2.8, 9.707], [10.49, 10.013, 9.721], [1.298, 3.77, 2.002], [4.907, 5.813, 5.739], [6.8, 2.946, 5.456], [9.056, 0.212, 4.163], [0.778, 6.795, 10.622], [5.943, 8.188, 8.114], [2.15, 0.283, 6.741]], "O": [[0.986, 6.509, 6.865], [5.332, 4.253, 4.449], [2.703, 4.545, 3.559], [3.074, 7.922, 2.171], [0.032, 4.156, 3.645], [2.023, 9.983, 3.485], [6.062, 0.853, 0.867], [3.061, 10.224, 0.579], [1.236, 6.768, 3.994], [1.291, 5.05, 9.2], [2.794, 7.473, 9.884], [2.549, 3.147, 0.24], [6.855, 0.63, 8.342], [9.619, 0.585, 8.149], [9.545, 6.572, 4.969], [7.191, 3.727, 1.63], [1.782, 5.722, 1.439], [0.42, 0.933, 5.292], [0.503, 0.974, 0.144], [4.816, 5.73, 1.571], [3.118, 4.747, 6.529], [4.406, 7.125, 7.28], [2.93, 1.389, 5.038], [7.826, 8.972, 8.9], [0.171, 8.518, 1.094], [10.453, 4.108, 6.253], [1.505, 10.139, 8.523], [9.794, 3.181, 8.69], [6.387, 4.757, 6.966], [4.512, 4.649, 9.167], [3.859, 6.848, 4.299], [10.147, 3.145, 0.954], [5.411, 9.697, 4.28], [6.629, 6.949, 4.213], [6.034, 1.814, 3.769], [6.592, 6.506, 9.415], [2.21, 9.043, 5.992], [8.326, 1.46, 2.467], [5.21, 8.98, 9.923], [8.733, 0.468, 0.087], [4.258, 10.22, 7.517], [1.699, 2.203, 7.762], [4.772, 2.859, 1.765], [6.903, 8.681, 6.353], [7.916, 4.34, 4.363], [9.58, 9.39, 5.614], [9.479, 5.808, 10.161], [10.338, 8.017, 9.189], [2.254, 1.99, 2.639], [8.182, 9.197, 3.188], [8.602, 6.566, 7.755], [8.31, 1.431, 5.815], [10.634, 0.646, 2.783], [5.978, 8.543, 1.827], [8.784, 5.926, 2.338], [4.234, 1.665, 9.233], [8.185, 7.99, 0.416], [7.181, 3.675, 9.58], [5.131, 2.238, 6.75]], "Zn": [[8.672, 4.566, 0.693], [1.741, 9.362, 1.704], [9.238, 7.877, 2.022], [4.17, 4.318, 0.445], [8.022, 7.18, 5.922]]}}, "run_times": ["r²SCAN response to a field in our DFT code, 4 runs (97 to 100 atoms): 27 to 33 s each on one H100."]}